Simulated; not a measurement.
{"material": "amorphous SiO₂/largely crystalline HfO₂ with an oxide layer of 50% Gd and 50% Nb", "family": "dipole layers between amorphous silica and largely crystalline hafnia", "design": {"dopant": "Nb", "codopant": "Gd", "share": 50}, "added_cations_1e14_per_cm2": {"Gd": 3.63, "Nb": 3.63}, "method": "Learned potentials made this structure. NEP89 quenched the two films, and PET-MAD relaxed them, and then, with every mass set to 25 u, melted the middle of the stack at 5000 K, held it at 3200 K for 4.5 ps, cooled it to 1400 K in 9 ps and then to 100 K, and relaxed it. r²SCAN in VASP at 420 eV (PAW, Γ point, dipole correction) then relaxed it for up to 12 steps, towards 0.12 eV/Å. Atoms tagged 0 stayed where the potentials put them, and those tagged 2 moved as one body. A threshold shift is the vacuum step of a blank, which is the same stack with a layer of HfO₂, less this stack's. The learned potential is poor for open 4f shells, so it melted Y in place of Gd, and only the DFT relaxation tells the two apart. There Gd is trivalent, with its 4f electrons held in the core, so their levels are left out of the gap. Our DFT code has no PAW file of Eu, Gd or Yb with 4f in the core, so VASP calculated these cells. The undoped ones are our DFT code's.", "check_against_measurements": "This method missed its check: for six elements, differences between mean shifts were 0.32 V off, where 0.25 was allowed and predicting no change gives 0.44. That supports a large change's direction, and not its size. The other quantities are unchecked. Measured with Gd alone, in other stacks: about −0.35 V from a cap of unknown dose, though +0.11 V without the gate's silicon overlayer (Caraveo-Frescas et al., Applied Physics Letters, 2012). No measured shift was compared for Nb.", "limits": "There is no silicon channel, gate metal or fixed charge, and the layer was put at the interface by hand. The potentials have no explicit long-range electrostatics. PET-MAD's energies favour large dipoles more than r²SCAN's do, so it probably exaggerates differences between layers. The slab's free faces can set its gap. The melt's height is fixed by an assumed volume for each oxide, which the added thickness mostly repeats.", "note": "This is one small glass. Its step scatters from glass to glass by 0.6 to 1.2 V, depending on the layer, so only the mean of many is a prediction. A state's shares are of its weight inside VASP's PAW spheres, and another division would give other shares.", "zero_of_the_shifts": "The blank only adds HfO₂ to HfO₂, which should shift nothing, yet its vacuum step lies 0.26 ± 0.05 V from that of the stack with no layer, for an unknown cause. So the zero of these shifts is unsure by about that much, and those from the blank were mostly more negative than the measured ones. This layer's mean shift is negative from the blank and positive from the stack with no layer, so the calculation doesn't show which way it moves a threshold.", "threshold_shift_of_all_cells_V": {"mean": -0.213, "standard_error": 0.074, "cells": 127, "mean_from_the_stack_with_no_layer": 0.05}, "r2SCAN": {"vacuum_step_hafnia_less_silica_eV": -2.776, "slab_gap_eV": 2.879, "highest_filled_state_shares": {"Si": 0.01, "O": 0.97, "Hf": 0.0, "Gd": 0.02, "Nb": 0.0}, "lowest_empty_state_shares": {"Si": 0.0, "O": 0.16, "Hf": 0.09, "Gd": 0.0, "Nb": 0.75}, "threshold_shift_V": 0.634, "largest_force_left_eV_per_angstrom": 0.256, "dopants": {"Gd": {"effective_coordination_number": 5.07, "oxygen_bond_angstrom": 2.283, "share_of_its_oxygens_on_Si": 0.4, "share_of_its_oxygens_on_Hf": 0.6}, "Nb": {"effective_coordination_number": 5.05, "oxygen_bond_angstrom": 1.974, "share_of_its_oxygens_on_Si": 0.32, "share_of_its_oxygens_on_Hf": 0.59}}, "Si_O_Si_bridges": 40, "oxygens_on_one_Si": 17, "O_O_bonds": 0}, "structure_from_the_learned_potentials": {"cell_angstrom": [10.5, 10.5, 30.0], "elements": "Si Si O O O Si O Si Si O O Si O O Si O O O O O O Si O O Si Si Si Si O O O Si O O O O Si O Si O O O O O Si O O O Si O O Si O Si O O Si O O O Si O Si O O O O O Si O Si O Hf O Hf O O O O O O O O O Hf Hf Hf Hf O O O O O O O Hf Hf Hf O O O O O Hf Hf O O O O Hf O Hf O O O Hf O Hf Hf O Hf O O Hf O O O O Hf Hf Hf O Hf O O O O O Hf O Hf O O O O O O Gd Nb O O O O O Nb Nb O O O Nb O O O O Gd Gd O Gd", "tags": "110100111011100001001011010000100110001000000011011111000101111100111011111111111121212121222112112221222221222212122122121212212121112121111222111111111111111111111111", "positions_angstrom": [[5.171, 10.446, 14.074], [5.767, 7.509, 9.842], [6.332, 1.3, 5.437], [0.896, 4.794, 12.612], [5.314, 8.679, 8.645], [4.929, 1.329, 6.291], [4.798, 10.2, 12.54], [8.758, 4.44, 10.648], [0.099, 8.323, 12.378], [9.841, 3.925, 7.164], [6.091, 1.829, 11.763], [5.743, 8.13, 15.916], [1.605, 1.549, 13.946], [1.359, 10.039, 5.684], [8.41, 9.022, 7.632], [3.289, 8.158, 5.864], [5.456, 6.79, 6.661], [3.416, 3.53, 14.431], [3.045, 9.826, 7.877], [9.927, 9.384, 7.202], [4.476, 6.581, 10.243], [8.284, 3.799, 7.626], [3.558, 1.943, 12.19], [9.628, 0.795, 9.652], [10.483, 0.13, 6.329], [9.139, 4.012, 19.647], [7.74, 1.018, 6.212], [6.879, 6.454, 7.355], [4.402, 2.863, 6.371], [0.426, 1.409, 7.199], [9.936, 8.985, 11.076], [3.821, 6.833, 6.643], [3.861, 0.31, 5.601], [9.257, 2.932, 11.215], [5.007, 9.054, 14.821], [8.003, 7.577, 7.026], [0.567, 2.962, 7.591], [3.082, 6.84, 8.122], [10.374, 2.036, 10.373], [7.867, 2.301, 7.198], [8.279, 9.181, 9.224], [9.19, 0.723, 5.458], [6.716, 6.516, 8.974], [3.444, 5.372, 6.017], [4.472, 10.071, 8.65], [1.948, 3.514, 7.016], [4.722, 6.965, 16.296], [4.317, 0.29, 10.12], [2.856, 9.693, 6.247], [9.823, 5.383, 20.194], [4.043, 1.024, 14.667], [3.407, 5.794, 9.321], [6.463, 7.899, 11.231], [0.562, 0.742, 12.99], [8.104, 3.951, 9.218], [0.556, 2.949, 9.209], [3.469, 4.04, 6.966], [9.546, 7.477, 13.308], [7.447, 10.14, 6.994], [5.675, 1.042, 16.689], [3.114, 2.118, 13.745], [1.155, 7.239, 11.786], [0.947, 5.676, 11.277], [0.823, 1.338, 11.488], [3.98, 4.497, 8.472], [5.157, 0.792, 7.825], [2.165, 5.37, 10.242], [6.729, 0.461, 14.157], [4.713, 0.979, 11.527], [7.414, 4.981, 6.93], [8.937, 10.023, 10.391], [7.953, 0.103, 11.508], [5.99, 3.506, 18.879], [7.206, 7.776, 15.262], [7.453, 0.949, 20.554], [4.185, 2.389, 18.8], [2.41, 7.851, 21.006], [9.337, 2.806, 20.773], [7.293, 1.825, 18.746], [0.848, 3.053, 19.043], [9.427, 0.229, 20.664], [0.696, 8.062, 18.766], [2.392, 9.616, 24.554], [0.277, 3.722, 15.841], [2.39, 2.932, 23.028], [2.714, 3.848, 18.868], [5.889, 8.181, 23.034], [5.447, 9.085, 19.164], [4.14, 6.777, 22.548], [5.618, 10.482, 20.762], [9.391, 9.612, 24.559], [7.64, 9.299, 22.741], [2.389, 1.556, 24.501], [8.379, 7.029, 18.164], [0.154, 7.249, 16.178], [4.142, 0.266, 24.126], [3.624, 0.809, 16.936], [0.631, 1.456, 20.357], [2.39, 6.806, 24.504], [0.64, 9.299, 22.738], [0.643, 6.778, 22.547], [3.999, 7.712, 18.798], [0.64, 4.049, 22.736], [5.89, 2.933, 23.029], [7.641, 0.265, 24.127], [2.388, 4.364, 24.555], [7.638, 6.779, 22.548], [5.884, 2.511, 20.862], [4.139, 1.528, 22.545], [7.641, 5.516, 24.127], [0.643, 1.527, 22.543], [9.39, 2.932, 23.028], [6.127, 9.01, 17.24], [5.892, 4.36, 24.558], [0.189, 0.564, 18.558], [4.14, 5.516, 24.129], [7.642, 1.528, 22.544], [9.674, 9.401, 19.02], [0.641, 5.515, 24.126], [9.391, 6.803, 24.501], [7.451, 0.46, 17.192], [4.141, 4.05, 22.74], [9.453, 8.025, 20.787], [9.39, 8.182, 23.032], [7.676, 3.043, 13.93], [4.143, 9.302, 22.737], [9.39, 1.552, 24.497], [7.543, 4.505, 19.76], [2.391, 8.182, 23.031], [3.94, 6.576, 20.408], [0.641, 0.266, 24.124], [8.927, 9.357, 17.003], [7.221, 4.336, 15.328], [2.345, 0.322, 20.645], [5.89, 9.61, 24.563], [2.075, 2.07, 17.089], [9.391, 4.362, 24.556], [4.682, 4.854, 19.652], [3.983, 5.171, 15.464], [7.533, 9.822, 19.151], [0.726, 6.895, 20.397], [5.891, 1.55, 24.496], [7.641, 4.05, 22.738], [5.888, 6.801, 24.504], [3.124, 4.847, 17.242], [2.44, 6.29, 15.069], [0.806, 9.622, 13.126], [7.808, 6.612, 20.299], [0.065, 2.496, 17.128], [2.613, 2.765, 20.859], [9.236, 3.658, 18.082], [6.086, 4.056, 16.945], [7.814, 5.125, 11.735], [10.061, 5.412, 10.426], [7.71, 1.491, 12.853], [8.848, 7.46, 16.448], [5.831, 7.668, 20.686], [5.891, 5.373, 14.383], [4.091, 10.491, 18.82], [3.968, 1.2, 20.464], [8.679, 5.668, 15.418], [9.017, 1.554, 16.502], [9.525, 1.082, 13.401], [2.81, 9.618, 16.573], [2.386, 7.636, 16.991], [7.358, 6.842, 12.85], [2.175, 5.556, 19.861], [0.416, 5.565, 14.524]]}, "structure_after_r2SCAN": {"cell_angstrom": [10.5, 10.5, 30.0], "elements": "Si Si O O O Si O Si Si O O Si O O Si O O O O O O Si O O Si Si Si Si O O O Si O O O O Si O Si O O O O O Si O O O Si O O Si O Si O O Si O O O Si O Si O O O O O Si O Si O Hf O Hf O O O O O O O O O Hf Hf Hf Hf O O O O O O O Hf Hf Hf O O O O O Hf Hf O O O O Hf O Hf O O O Hf O Hf Hf O Hf O O Hf O O O O Hf Hf Hf O Hf O O O O O Hf O Hf O O O O O O Gd Nb O O O O O Nb Nb O O O Nb O O O O Gd Gd O Gd", "tags": "110100111011100001001011010000100110001000000011011111000101111100111011111111111121212121222112112221222221222212122122121212212121112121111222111111111111111111111111", "positions_angstrom": [[5.334, 10.378, 14.012], [5.762, 7.518, 9.824], [6.332, 1.3, 5.437], [1.05, 4.453, 12.472], [5.314, 8.679, 8.645], [4.929, 1.329, 6.291], [4.902, 10.162, 12.492], [8.755, 4.343, 10.657], [0.125, 8.241, 12.337], [9.841, 3.925, 7.164], [6.326, 1.646, 11.6], [5.874, 8.047, 15.818], [1.826, 1.396, 13.903], [1.359, 10.039, 5.684], [8.41, 9.022, 7.632], [3.289, 8.158, 5.864], [5.456, 6.79, 6.661], [3.525, 3.447, 14.435], [3.045, 9.826, 7.877], [9.927, 9.384, 7.202], [4.483, 6.574, 10.244], [8.284, 3.799, 7.626], [3.796, 1.97, 12.159], [9.812, 0.669, 9.65], [10.483, 0.13, 6.329], [9.461, 3.838, 19.391], [7.74, 1.018, 6.212], [6.879, 6.454, 7.355], [4.402, 2.863, 6.371], [0.426, 1.409, 7.199], [10.181, 8.73, 10.861], [3.821, 6.833, 6.643], [3.861, 0.31, 5.601], [9.252, 2.798, 11.185], [5.127, 8.971, 14.732], [8.003, 7.577, 7.026], [0.567, 2.962, 7.591], [3.082, 6.84, 8.122], [10.453, 1.972, 10.356], [7.867, 2.301, 7.198], [8.279, 9.181, 9.224], [9.19, 0.723, 5.458], [6.716, 6.516, 8.974], [3.444, 5.372, 6.017], [4.472, 10.071, 8.65], [1.948, 3.514, 7.016], [4.87, 6.886, 16.218], [4.32, 0.268, 10.113], [2.856, 9.693, 6.247], [10.004, 5.27, 19.969], [4.237, 0.984, 14.611], [3.426, 5.798, 9.306], [6.458, 7.939, 11.198], [0.713, 0.697, 12.946], [8.104, 3.951, 9.218], [0.556, 2.949, 9.209], [3.469, 4.04, 6.966], [9.438, 7.603, 13.248], [7.447, 10.14, 6.994], [5.797, 0.942, 16.587], [3.292, 2.055, 13.692], [1.124, 6.969, 12.076], [0.977, 5.504, 11.269], [0.958, 1.346, 11.466], [3.98, 4.497, 8.472], [5.157, 0.792, 7.825], [2.153, 5.402, 10.184], [6.902, 0.339, 14.101], [4.864, 0.93, 11.467], [7.414, 4.981, 6.93], [9.153, 9.864, 10.351], [8.32, -0.117, 11.616], [6.178, 3.419, 18.75], [7.307, 7.656, 15.149], [7.63, 0.831, 20.354], [4.356, 2.32, 18.635], [2.537, 7.724, 20.817], [9.442, 2.632, 20.587], [7.439, 1.691, 18.573], [0.721, 3.108, 18.967], [9.594, 0.078, 20.488], [0.838, 7.966, 18.584], [2.516, 9.466, 24.345], [0.486, 3.543, 15.641], [2.514, 2.782, 22.82], [2.777, 3.695, 18.67], [6.013, 8.031, 22.825], [5.606, 8.978, 19.042], [4.264, 6.627, 22.339], [5.781, 10.379, 20.597], [9.515, 9.462, 24.35], [7.764, 9.149, 22.533], [2.513, 1.406, 24.292], [8.636, 6.93, 17.943], [0.393, 7.216, 15.904], [4.266, 0.116, 23.917], [3.771, 0.795, 16.829], [0.739, 1.326, 20.172], [2.514, 6.656, 24.295], [0.764, 9.149, 22.53], [0.767, 6.628, 22.338], [4.154, 7.644, 18.651], [0.764, 3.899, 22.527], [6.014, 2.782, 22.82], [7.765, 0.115, 23.918], [2.512, 4.214, 24.346], [7.763, 6.629, 22.339], [6.026, 2.398, 20.685], [4.263, 1.378, 22.336], [7.765, 5.366, 23.918], [0.767, 1.377, 22.334], [9.514, 2.782, 22.819], [6.279, 8.926, 17.125], [6.016, 4.21, 24.349], [0.283, 0.491, 18.369], [4.264, 5.366, 23.92], [7.766, 1.378, 22.335], [9.804, 9.265, 18.833], [0.765, 5.365, 23.917], [9.515, 6.652, 24.292], [7.578, 0.342, 17.017], [4.265, 3.9, 22.532], [9.59, 7.882, 20.597], [9.514, 8.031, 22.824], [7.75, 2.93, 13.926], [4.268, 9.152, 22.528], [9.514, 1.402, 24.288], [7.793, 4.306, 19.564], [2.516, 8.032, 22.822], [4.069, 6.455, 20.208], [0.765, 0.116, 23.916], [9.08, 9.282, 16.838], [7.386, 4.268, 15.26], [2.457, 0.214, 20.431], [6.014, 9.46, 24.354], [2.227, 2.089, 17.232], [9.515, 4.212, 24.347], [4.912, 4.783, 19.503], [4.193, 5.081, 15.402], [7.691, 9.693, 19.005], [0.867, 6.775, 20.196], [6.016, 1.4, 24.287], [7.765, 3.9, 22.53], [6.012, 6.651, 24.295], [3.258, 4.798, 17.151], [2.675, 6.185, 14.912], [0.86, 9.565, 12.996], [7.929, 6.434, 20.054], [0.114, 2.375, 16.965], [2.684, 2.655, 20.634], [9.268, 3.594, 17.768], [6.173, 3.985, 16.816], [7.814, 5.006, 11.752], [10.057, 5.324, 10.478], [7.913, 1.406, 12.783], [9.067, 7.383, 16.189], [5.949, 7.574, 20.548], [6.035, 5.278, 14.324], [4.268, 10.392, 18.646], [4.119, 1.092, 20.26], [8.886, 5.559, 15.248], [9.093, 1.425, 16.301], [9.732, 1.121, 13.442], [2.944, 9.635, 16.446], [2.556, 7.583, 16.822], [7.342, 6.809, 12.786], [2.319, 5.442, 19.663], [0.677, 5.393, 14.349]]}, "run_times": ["melt and quench of 2 cells with the learned potential PET-MAD, 64 runs (168 atoms): 2,176 to 6,065 s each on 4 vCPUs (AMD EPYC, Intel Xeon).", "r²SCAN relaxation in VASP, 128 runs (168 atoms): 936 to 8,833 s each on 16 vCPUs (AMD EPYC, Intel Xeon).", "HSE06 single point in VASP, 4 runs (168 atoms): 1,689 to 2,091 s each on 16 vCPUs (AMD EPYC)."]}